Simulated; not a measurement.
{"material": "amorphous SiO₂/largely crystalline HfO₂ with an oxide layer of 75% Ti and 25% W", "family": "dipole layers between amorphous silica and largely crystalline hafnia", "design": {"dopant": "W", "codopant": "Ti", "share": 75}, "added_cations_1e14_per_cm2": {"Ti": 5.44, "W": 1.81}, "method": "Learned potentials made this structure. NEP89 quenched the two films, and PET-MAD relaxed them, and then, with every mass set to 25 u, melted the middle of the stack at 5000 K, held it at 3200 K for 4.5 ps, cooled it to 1400 K in 9 ps and then to 100 K, and relaxed it. r²SCAN at 500 eV (PAW, Γ point, dipole correction) then relaxed it for up to 12 steps, towards 0.12 eV/Å. Atoms tagged 0 stayed where the potentials put them, and those tagged 2 moved as one body. The undoped stacks' and crystalline oxides' values were calculated beforehand in the DFT code, with the same PAW files. A threshold shift is the vacuum step of a blank, which is the same stack with a layer of HfO₂, less this stack's.", "check_against_measurements": "This method missed its check: for six elements, differences between mean shifts were 0.32 V off, where 0.25 was allowed and predicting no change gives 0.44. That supports a large change's direction, and not its size. The other quantities are unchecked. Measured with Ti alone, in other stacks: about +0.25 V for 1 nm of its oxide (Maeng et al., Applied Physics Letters 96, 082905, 2010). No measured shift was compared for W.", "limits": "There is no silicon channel, gate metal or fixed charge, and the layer was put at the interface by hand. The potentials have no explicit long-range electrostatics. PET-MAD's energies favour large dipoles more than r²SCAN's do, so it probably exaggerates differences between layers. The slab's free faces can set its gap. The melt's height is fixed by an assumed volume for each oxide, which the added thickness mostly repeats.", "note": "This is one small glass. Its step scatters from glass to glass by 0.6 to 1.2 V, depending on the layer, so only the mean of many is a prediction. A state's shares are as the DFT code divides it among the atoms, and another division would give other shares.", "zero_of_the_shifts": "The blank only adds HfO₂ to HfO₂, which should shift nothing, yet its vacuum step lies 0.26 ± 0.05 V from that of the stack with no layer, for an unknown cause. So the zero of these shifts is unsure by about that much, and those from the blank were mostly more negative than the measured ones. This layer's mean shift is negative from the blank and positive from the stack with no layer, so the calculation doesn't show which way it moves a threshold.", "threshold_shift_of_all_cells_V": {"mean": -0.244, "standard_error": 0.078, "cells": 125, "mean_from_the_stack_with_no_layer": 0.011}, "r2SCAN": {"vacuum_step_hafnia_less_silica_eV": -2.324, "slab_gap_eV": 3.11, "highest_filled_state_shares": {"O": 0.94, "Si": 0.0, "Hf": 0.04, "Ti": 0.02, "W": 0.0}, "lowest_empty_state_shares": {"O": 0.34, "Si": 0.0, "Hf": 0.05, "Ti": 0.21, "W": 0.39}, "threshold_shift_V": 0.958, "largest_force_left_eV_per_angstrom": 0.095, "dopants": {"Ti": {"effective_coordination_number": 4.18, "oxygen_bond_angstrom": 1.857, "share_of_its_oxygens_on_Si": 0.29, "share_of_its_oxygens_on_Hf": 0.57}, "W": {"effective_coordination_number": 4.54, "oxygen_bond_angstrom": 1.846, "share_of_its_oxygens_on_Si": 0.1, "share_of_its_oxygens_on_Hf": 0.9}}, "Si_O_Si_bridges": 42, "oxygens_on_one_Si": 12, "O_O_bonds": 0}, "structure_from_the_learned_potentials": {"cell_angstrom": [10.5, 10.5, 30.0], "elements": "O O O O O Si Si O Si Si Si Si O O O O O O Si O O O Si O Si Si O Si Si O O O O O O Si O O O O Si O O O O Si Si Si O O O Si Si Si O O O O O O O Si O O O Si O O Si Si O O Hf O O O Hf Hf O O O O Hf O O Hf O O Hf O Hf O O O Hf O O O O O Hf Hf O O O O O O O Hf O O O O O O O Hf Hf Hf Hf O O O O O Hf O O Hf Hf O O Hf Hf O O Hf Hf O Hf Hf O O O O Ti O O Ti Ti Ti O O O O O Ti O O O Ti O W O W O O O O", "tags": "00011101110100101100001110110011101000110001010010101100001001111000111112211211212111211122221112222112222221121112112221112222221211211211122111111111111111111111111111", "positions_angstrom": [[0.65, 7.372, 8.924], [7.923, 1.244, 9.153], [8.606, 9.774, 6.14], [5.387, 4.034, 15.699], [3.174, 9.931, 10.762], [8.027, 6.607, 10.238], [7.054, 9.508, 6.582], [7.089, 6.435, 13.889], [8.205, 2.788, 9.523], [6.201, 6.087, 12.596], [3.577, 5.791, 7.515], [1.08, 1.18, 17.189], [9.646, 9.429, 8.447], [1.666, 3.479, 5.588], [9.006, 7.867, 10.432], [0.365, 2.667, 7.686], [0.133, 4.19, 12.371], [10.217, 6.115, 17.204], [6.63, 6.561, 7.318], [2.725, 1.775, 7.209], [2.504, 6.864, 6.915], [7.392, 6.573, 8.762], [2.641, 2.398, 11.901], [1.496, 1.266, 11.622], [6.885, 3.22, 12.28], [6.426, 0.661, 8.89], [5.004, 9.937, 12.657], [10.085, 4.32, 10.877], [10.016, 9.482, 6.879], [9.395, 3.806, 5.815], [9.642, 2.89, 10.261], [8.82, 5.272, 10.646], [0.498, 2.725, 17.227], [0.58, 0.2, 6.696], [6.574, 1.73, 12.848], [1.262, 1.297, 7.699], [8.175, 3.65, 8.128], [7.003, 2.709, 5.888], [7.092, 3.17, 10.658], [4.831, 6.918, 12.579], [0.353, 3.848, 6.539], [1.536, 0.612, 9.128], [5.041, 6.431, 7.606], [2.77, 3.492, 10.722], [3.737, 4.37, 6.769], [3.324, 6.61, 12.975], [5.783, 1.675, 6.198], [3.136, 2.977, 6.204], [10.384, 2.369, 14.296], [4.432, 2.27, 5.471], [7.378, 6.18, 16.765], [7.929, 3.869, 6.541], [2.326, 5.004, 10.375], [1.673, 0.017, 10.602], [6.676, 9.743, 8.155], [6.801, 7.912, 6.413], [5.627, 1.62, 7.832], [6.175, 0.134, 5.756], [2.615, 5.897, 11.703], [0.434, 5.36, 7.156], [0.163, 8.031, 6.462], [10.238, 8.512, 9.646], [0.577, 9.35, 10.744], [5.869, 4.482, 12.49], [2.518, 1.219, 16.49], [0.928, 6.899, 7.369], [2.892, 5.455, 8.946], [7.207, 5.324, 6.431], [4.475, 0.193, 11.357], [0.786, 3.592, 13.711], [0.762, 4.976, 10.037], [3.466, 5.892, 14.492], [0.008, 2.853, 19.338], [1.43, 0.208, 22.516], [10.174, 8.313, 24.527], [9.976, 1.518, 20.798], [7.167, 7.704, 15.379], [3.177, 1.624, 23.0], [3.56, 9.203, 16.634], [9.725, 9.434, 20.61], [6.679, 0.255, 24.471], [5.047, 7.202, 16.131], [10.175, 6.873, 23.003], [1.005, 8.575, 18.642], [6.82, 9.347, 14.346], [8.187, 4.675, 20.562], [4.926, 7.988, 22.713], [4.984, 1.104, 15.238], [8.436, 7.864, 20.134], [3.075, 3.872, 16.42], [4.927, 9.461, 24.101], [8.438, 5.459, 22.517], [3.177, 0.255, 24.473], [8.424, 7.985, 22.715], [1.151, 9.872, 20.131], [8.831, 8.497, 18.338], [0.932, 8.182, 15.809], [6.673, 8.314, 24.529], [4.926, 2.739, 22.71], [6.678, 5.504, 24.472], [4.927, 4.21, 24.1], [1.284, 5.632, 20.484], [6.936, 9.298, 20.452], [10.18, 5.504, 24.477], [3.177, 5.506, 24.474], [3.178, 8.315, 24.527], [8.438, 0.208, 22.517], [1.429, 5.458, 22.518], [10.179, 0.253, 24.474], [1.238, 4.706, 16.75], [10.259, 4.186, 20.86], [8.427, 2.736, 22.714], [1.205, 0.99, 18.858], [6.601, 9.224, 16.961], [0.845, 4.728, 14.837], [1.426, 7.986, 22.716], [2.612, 6.24, 16.864], [2.737, 7.758, 15.422], [3.175, 6.875, 23.002], [6.674, 6.875, 23.003], [1.427, 9.46, 24.102], [4.886, 5.311, 18.094], [10.252, 6.863, 20.875], [1.273, 4.476, 18.867], [4.932, 0.212, 22.516], [10.179, 3.063, 24.524], [8.427, 9.459, 24.102], [6.675, 3.065, 24.526], [1.43, 2.736, 22.713], [1.429, 4.209, 24.102], [8.232, 0.412, 20.311], [3.179, 3.064, 24.526], [4.816, 2.326, 17.972], [4.903, 2.604, 19.925], [6.676, 1.626, 23.001], [8.439, 6.012, 19.191], [6.546, 1.469, 20.837], [8.43, 4.21, 24.101], [4.881, 5.746, 20.202], [3.692, 4.108, 20.257], [4.744, 9.901, 20.663], [10.178, 1.623, 23.0], [4.928, 5.46, 22.515], [4.895, 10.367, 18.695], [2.961, 9.199, 20.631], [10.442, 0.123, 16.72], [4.1, 2.21, 16.352], [8.755, 3.898, 16.094], [8.324, 0.692, 18.362], [5.986, 0.339, 13.898], [8.562, 10.358, 16.737], [8.579, 5.153, 17.428], [8.715, 3.552, 18.852], [6.832, 6.704, 11.261], [8.145, 3.569, 13.259], [4.925, 7.735, 19.041], [8.905, 8.62, 15.909], [10.36, 8.061, 17.256], [2.585, 7.962, 13.459], [2.283, 3.066, 13.333], [6.764, 6.602, 20.925], [8.67, 2.693, 14.775], [5.586, 0.388, 10.214], [4.418, 5.337, 16.366], [6.284, 4.116, 20.301], [4.994, 8.898, 17.668], [3.092, 6.549, 20.858], [3.674, 1.257, 20.774], [4.06, 1.671, 11.902], [8.014, 1.089, 15.493]]}, "structure_after_r2SCAN": {"cell_angstrom": [10.5, 10.5, 30.0], "elements": "O O O O O Si Si O Si Si Si Si O O O O O O Si O O O Si O Si Si O Si Si O O O O O O Si O O O O Si O O O O Si Si Si O O O Si Si Si O O O O O O O Si O O O Si O O Si Si O O Hf O O O Hf Hf O O O O Hf O O Hf O O Hf O Hf O O O Hf O O O O O Hf Hf O O O O O O O Hf O O O O O O O Hf Hf Hf Hf O O O O O Hf O O Hf Hf O O Hf Hf O O Hf Hf O Hf Hf O O O O Ti O O Ti Ti Ti O O O O O Ti O O O Ti O W O W O O O O", "tags": "00011101110100101100001110110011101000110001010010101100001001111000111112211211212111211122221112222112222221121112112221112222221211211211122111111111111111111111111111", "positions_angstrom": [[0.65, 7.372, 8.924], [7.923, 1.244, 9.153], [8.606, 9.774, 6.14], [5.028, 4.005, 15.762], [3.168, 9.948, 10.728], [7.948, 6.666, 10.262], [7.054, 9.508, 6.582], [7.014, 6.577, 13.871], [8.179, 2.795, 9.524], [6.122, 6.217, 12.58], [3.577, 5.791, 7.515], [0.737, 1.152, 17.318], [9.646, 9.429, 8.447], [1.666, 3.479, 5.588], [8.987, 7.875, 10.432], [0.365, 2.667, 7.686], [0.047, 4.224, 12.368], [9.872, 6.186, 17.262], [6.63, 6.561, 7.318], [2.725, 1.775, 7.209], [2.504, 6.864, 6.915], [7.392, 6.573, 8.762], [2.506, 2.398, 11.867], [1.424, 1.199, 11.652], [6.82, 3.311, 12.29], [6.426, 0.661, 8.89], [4.88, 10.068, 12.686], [9.996, 4.406, 10.884], [10.016, 9.482, 6.879], [9.395, 3.806, 5.815], [9.609, 2.969, 10.252], [8.681, 5.318, 10.758], [0.14, 2.682, 17.284], [0.58, 0.2, 6.696], [6.404, 1.9, 12.982], [1.262, 1.297, 7.699], [8.175, 3.65, 8.128], [7.003, 2.709, 5.888], [7.063, 3.142, 10.681], [4.726, 6.996, 12.712], [0.353, 3.848, 6.539], [1.536, 0.612, 9.128], [5.041, 6.431, 7.606], [2.506, 3.463, 10.661], [3.737, 4.37, 6.769], [3.209, 6.594, 12.988], [5.783, 1.675, 6.198], [3.136, 2.977, 6.204], [10.254, 2.399, 14.316], [4.432, 2.27, 5.471], [7.009, 6.145, 16.686], [7.929, 3.869, 6.541], [2.233, 5.021, 10.341], [1.65, -0.006, 10.591], [6.676, 9.743, 8.155], [6.801, 7.912, 6.413], [5.627, 1.62, 7.832], [6.175, 0.134, 5.756], [2.636, 5.845, 11.68], [0.434, 5.36, 7.156], [0.163, 8.031, 6.462], [10.225, 8.5, 9.638], [0.576, 9.315, 10.74], [5.842, 4.61, 12.436], [2.201, 1.191, 16.681], [0.928, 6.899, 7.369], [2.892, 5.455, 8.946], [7.207, 5.324, 6.431], [4.429, 0.269, 11.322], [0.674, 3.608, 13.699], [0.655, 5.13, 10.068], [3.248, 5.837, 14.488], [-0.482, 2.886, 19.347], [0.915, 0.277, 22.528], [9.66, 8.382, 24.538], [9.443, 1.62, 20.844], [6.833, 7.766, 15.408], [2.663, 1.694, 23.012], [3.175, 9.2, 16.548], [9.238, 9.501, 20.654], [6.164, 0.324, 24.483], [4.676, 7.208, 16.15], [9.661, 6.942, 23.015], [0.616, 8.567, 18.747], [6.53, 9.487, 14.508], [7.718, 4.777, 20.552], [4.411, 8.057, 22.725], [4.651, 1.142, 15.298], [7.959, 7.945, 20.115], [2.71, 3.854, 16.515], [4.412, 9.53, 24.113], [7.923, 5.529, 22.529], [2.662, 0.325, 24.484], [7.909, 8.055, 22.727], [0.698, 9.867, 20.231], [8.462, 8.584, 18.35], [0.587, 8.171, 15.819], [6.158, 8.383, 24.541], [4.412, 2.808, 22.721], [6.163, 5.573, 24.484], [4.412, 4.28, 24.112], [0.782, 5.689, 20.484], [6.459, 9.379, 20.411], [9.665, 5.574, 24.488], [2.662, 5.575, 24.486], [2.663, 8.385, 24.539], [7.923, 0.277, 22.529], [0.914, 5.527, 22.529], [9.664, 0.323, 24.486], [0.82, 4.69, 16.763], [9.77, 4.242, 20.867], [7.912, 2.806, 22.726], [0.751, 0.987, 18.986], [6.21, 9.227, 17.062], [0.694, 4.756, 14.816], [0.911, 8.055, 22.728], [2.233, 6.209, 16.823], [2.384, 7.721, 15.394], [2.66, 6.945, 23.014], [6.16, 6.944, 23.015], [0.912, 9.53, 24.114], [4.505, 5.336, 18.117], [9.731, 6.909, 20.892], [0.789, 4.503, 18.889], [4.417, 0.281, 22.528], [9.664, 3.133, 24.536], [7.912, 9.529, 24.114], [6.16, 3.134, 24.537], [0.915, 2.806, 22.724], [0.914, 4.279, 24.113], [7.762, 0.488, 20.323], [2.664, 3.133, 24.538], [4.529, 2.367, 18.028], [4.444, 2.701, 19.964], [6.161, 1.696, 23.013], [7.939, 6.102, 19.158], [6.046, 1.511, 20.851], [7.915, 4.279, 24.113], [4.396, 5.834, 20.207], [3.218, 4.199, 20.228], [4.284, 9.999, 20.653], [9.663, 1.692, 23.012], [4.413, 5.53, 22.527], [4.349, 10.385, 18.662], [2.526, 9.266, 20.752], [10.129, 0.064, 16.818], [3.753, 2.212, 16.445], [8.713, 4.004, 16.095], [8.002, 0.787, 18.388], [5.749, 0.487, 13.983], [8.23, 10.402, 16.777], [8.23, 5.208, 17.43], [8.255, 3.643, 18.837], [6.712, 6.869, 11.238], [8.089, 3.654, 13.265], [4.438, 7.751, 19.041], [8.562, 8.661, 15.953], [10.02, 8.128, 17.275], [2.368, 7.902, 13.427], [2.162, 3.052, 13.317], [6.283, 6.687, 20.931], [8.546, 2.757, 14.786], [5.604, 0.407, 10.235], [4.047, 5.324, 16.38], [5.822, 4.192, 20.384], [4.56, 8.909, 17.659], [2.582, 6.608, 20.875], [3.2, 1.353, 20.775], [3.975, 1.765, 11.78], [7.814, 1.194, 15.54]]}, "run_times": ["melt and quench of 2 cells with the learned potential PET-MAD, 64 runs (170 atoms): 3,708 to 6,446 s each on 4 vCPUs (AMD EPYC).", "r²SCAN relaxation, 128 runs (170 atoms): 111 to 1,023 s each on 16 vCPUs (AMD EPYC, Intel Xeon).", "HSE06 single point, 4 runs (170 atoms): 633 to 946 s each on 16 vCPUs (AMD EPYC, Intel Xeon)."]}